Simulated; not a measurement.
{"title": "A matched pair for the selective deposition of Rh: Rh(acac)₃, with no inhibitor, on Cu(111) and on Si₃N₄", "precursor": "Rh(acac)₃ [tris(acetylacetonato)rhodium]", "co-reactant": "H₂ [hydrogen]", "series": ["Selective deposition: each precursor, with no inhibitor, on two surfaces. The first is bare Cu(111), and the second is amorphous Si₃N₄ with 4.3 NH₂ and 4.3 NH per nm²"], "method": "Plane-wave PAW DFT, on periodic slabs. Learned potentials quenched any glass and proposed the poses and paths, and r²SCAN+rVV10 refined the lowest, so it gives the structures, bond lengths and charges. The other functionals' energies are single points on those structures, with hybrids only where the slab has a gap. A lower pose or path may exist, and only a few sorts of first reaction were searched.", "known_errors": "Such calculations failed our test of whether they predict a measured selectivity. A kinetic rule, which we fixed beforehand, turned their energies into a call of growth on one surface, on the other, or with no selectivity. It was right for 22 of 50 published cases (44%), where always saying “no selectivity” is right for 25. Of the 25 selective cases it got 6 and had 3 backwards, and it called 9 of the other 25 selective. Where all the functionals agreed it was right for 19 of 38. On 24 further cases it got 11, as does that same guess. This tests the slabs, the energies and that rule together, and says nothing of any one energy's accuracy. The simpler comparisons of rates that are given here weren't tested themselves, and neither they nor the methods' agreement should be read as a forecast of whether or where a film grows. Each surface is one small, ideal patch, which is taken to stay as it is. A rate is that of the most reactive site that was found, however scarce, so a face with few such sites can seem as reactive as one with many. Steps, grain boundaries, dirt, later reactions, the precursor's decomposition in the gas and the growth of nuclei are left out, so a ratio of first steps' rates isn't a film's selectivity. This method's transition states missed our check against measurements: r²SCAN+rVV10 put 18 of 19, mostly of small molecules on silicon and metals, lower against the gas than experiments do, and was off by 0.38 eV on average (76% of their mean size, or 3.7 decades in a rate at 250 °C), and rev-vdW-DF2 by 0.30 eV (59%). A second check judged r²SCAN+rVV10's mean errors by pass marks that we fixed beforehand. Its measurements are mostly of small molecules, and its desorptions mostly of weakly bound ones, near 200 K. The 55 free-energy barriers to desorption from metals were 22% off, mostly too high, which passes, but is no better than guessing one value for all (rev-vdW-DF2 was 30% off, mostly too low, and misses). Without Au and Ag r²SCAN+rVV10's error is 32%, which would miss. The 31 on bare oxides and graphite were 18% off, which passes (rev-vdW-DF2 was 29% off, and misses). The 20 prefactors of desorption were 1.5 decades off, mostly too high, which only just passes, but is no better than guessing one value for all. The 16 free-energy barriers to a first reaction on metals were 26% off, mostly too low, which misses (rev-vdW-DF2 was 26% off, mostly too low, and misses). The 14 free-energy barriers to a layer's decomposition on metals were 51% off, mostly too high, which misses, and is no better than guessing one value for all (rev-vdW-DF2 was 50% off, and misses). The worst was four times too high, in a perfect layer that left its fragments no free site, and 3 more layers gave no value. The 10 chances that a precursor reacts at a collision were 4.2 decades off, too high in 8, which misses, and is no better than guessing one value for all (rev-vdW-DF2 was 4.0 decades off, too high in 8, and misses). About half of those references are our estimates from the dose that saturates a face, whereas the calculation is for its best site. The 12 chances that H₂ or CH₄ reacts at a collision with a metal were 1.6 decades off, too high in 12, which passes (rev-vdW-DF2 was 1.0 decades off, too high in 10, and passes). The 43 full layers' densities were 27% off, which misses. On metals the outcome was right for 42 of 43 molecules that react on heating, and 18 of 27 that leave whole, which misses. Another 5 of its slowest cases hadn't ended. No rate was checked for a precursor of Mo, Ru or Hf, on a native oxide, or for any precursor on a layer. The Si₃N₄ slab isn't in its lowest form. The values here count from the slab as it was prepared, unless they say otherwise.", "definitions": "Energies are electronic ones, in eV, with no zero-point term. A binding energy, a top and a reaction energy count from the surface and the molecule apart, and are negative where they lie lower. A reaction's top is its highest saddle, or what stands in for one, and its products may lie higher still. Its barrier is that top above the whole molecule's bound state, as it's given. No barrier was searched between that state and the gas or a path's start, so the desorption barrier is taken as the binding's size. A reaction's values are those of the site where its path was followed, and its product may lie lower at another. A table of the fastest reaction's rates takes each method's own fastest at each temperature. A star marks what is bound to the surface, and ·H a molecule or ligand that has taken up a hydrogen.", "rates": {"about": "Rates are by transition-state theory, from each named method's energies on r²SCAN+rVV10's structures, with a value for each temperature. The spread is the range of the methods' logarithms. rev-vdW-DF2 and optB88-vdW are close kin, so their agreement shows little. Gases are ideal, with their translation, rigid rotation, symmetry number and spin. Calculated vibrations are r²SCAN+rVV10's harmonic ones, of the whole molecule and of the surface's light atoms that it engages. A small imaginary one counts as real, and any under 50 cm⁻¹ is raised to that. Estimated vibrations come from a rule of ours, which turns a gas's rigid motions into soft vibrations and is fitted to calculated ones, so their prefactors are only typical ones. On 919 calculated states, most of them outside that fit, it misses the free energy's thermal part by 12% on average (about 13-fold in a rate at 280 °C), and by far more with bulky ligands, so it's shifted to match a like calculated state where there is one. Every site is taken to cover 0.2 nm², to match the calculated one, to ignore its neighbours and to trap each molecule that strikes it while it's empty. Desorption follows from that by detailed balance. “At once” marks a constant over kT/h, about 10¹³ s⁻¹, where this theory fails and no spread is given. A reaction's rate is how fast an unreacted site is converted for good, if that were its only reaction. A product can fall back until its by-product leaves, or until a further step uses it up, which is assumed to take a second. Only the time that a site spends unreacted is counted, so a rate can exceed that step's. An H atom that splits off an arriving molecule on a metal is assumed not to return. The rate includes the wait for a molecule, so it can't exceed the collisions, and methods that all reach that limit may still differ on the barrier. Tunnelling, other conformers and a weakly bound molecule's free gliding are left out, so the spread isn't the whole error. These are single steps on an ideal face, and not rates of growth.", "celsius": [150, 250, 350], "pressures_Pa": {"precursor": 10, "co-reactant": 100}}, "surfaces": {"Cu(111)": {"is": "bare Cu(111)", "work_function_eV": {"r²SCAN+rVV10": 4.94}}, "Si₃N₄": {"is": "amorphous Si₃N₄ with 4.3 NH₂ and 4.3 NH per nm²", "note": "This is one patch of 1.2 nm² of one glass, whose sites differ from each other and from other patches'. Its top has tetrahedra that share an edge, which may be unusually reactive.", "slab's_band_edges_from_the_vacuum_eV": {"r²SCAN+rVV10": {"highest_filled": -4.53, "lowest_empty": -0.76}, "HSE06-D3(BJ)": {"highest_filled": -5.15, "lowest_empty": -0.75}}}}, "precursor_on_the_clean_surfaces": {"Cu(111)": {"cell": "1.48 nm², 108 atoms before the gas, 3×3 k-points and 540 eV", "doubts": ["Some of these results are doubtful; see the notes after them."], "whole_molecule": {"held_by": "no bond or hydrogen bond, going by distances", "shortest_distances_Å": {"its H to the face's Cu": 2.32}, "bader_charge_of_the_bound_molecule_e": -0.07, "binding_energy_eV": {"r²SCAN+rVV10": -0.95, "rev-vdW-DF2": -0.49, "optB88-vdW": -0.8, "spread": "0.46 eV (48%)"}, "vibrations": "calculated", "desorption": {"log10_prefactor_per_second_at_250_C": 19.3, "log10_rate_constant_per_second": {"r²SCAN+rVV10": [8.5, 10.5, 11.9], "rev-vdW-DF2": ["at once", "at once", "at once"], "optB88-vdW": [10.2, 11.9, 13.1]}}}, "fastest_reaction_by_r²SCAN+rVV10_at_250_C": {"equation": "Rh(acac)₃ → C₁₅H₂₀O₆Rh* + H*, by C–H scission", "doubts": ["Some of these results are doubtful; see the notes after them."], "sort": "scission of one of its C–H bonds", "lengths_at_its_top_Å": {"C–H, parting": 1.54}, "bader_charge_of_the_gas's_atoms_at_its_end_e": -0.8, "barrier_eV": {"r²SCAN+rVV10": 0.63, "rev-vdW-DF2": 0.88, "optB88-vdW": 1.02, "spread": "0.39 eV (62%)"}, "top_eV": {"r²SCAN+rVV10": -0.32, "rev-vdW-DF2": 0.39, "optB88-vdW": 0.22, "spread": "0.71 eV (222%)"}, "reaction_energy_eV": {"r²SCAN+rVV10": -1.14, "rev-vdW-DF2": -0.31, "optB88-vdW": -0.52, "spread": "0.83 eV (73%)"}, "vibrations": "calculated", "log10_prefactor_per_second_at_250_C": 12.2, "notes_on_the_results": {"doubts": ["By r²SCAN+rVV10 at 250 °C its H could return within a second, so its rate holds only if that H is carried off."]}}, "log10_rate_of_the_fastest_reaction_per_site_per_second": {"r²SCAN+rVV10": [2.4, 1.3, 0.6], "rev-vdW-DF2": [-6.1, -5.6, -5.2], "optB88-vdW": [-4.1, -3.9, -3.8], "spread": [8.5, 6.9, 5.8]}, "other_reactions": [{"equation": "Rh(acac)₃ → Rh(acac)₂* + acac*", "doubts": ["Some of these results are doubtful; see the notes after them."], "r²SCAN+rVV10": {"top_eV": -0.3, "reaction_energy_eV": -2.52}, "notes_on_the_results": {"doubts": ["Its reaction energy is that of a lower form of the product, to which no way was calculated."]}}], "notes_on_the_results": {"doubts": ["The lowest pose, at -1.90 eV in r²SCAN+rVV10, has one of the molecule's own bonds open. It isn't taken as the bound molecule, as a reaction's path opens such a bond on its way. That can be easy, and a molecule that settles in that pose is held more firmly, and may face higher barriers, than is given."]}}, "Si₃N₄": {"cell": "2.33 nm², 210 atoms before the gas, 1×1 k-points and 540 eV", "whole_molecule": {"held_by": "1 hydrogen bond between its O and the face's H", "shortest_distances_Å": {"its O to the face's H": 2.22}, "bader_charge_of_the_bound_molecule_e": -0.02, "binding_energy_eV": {"r²SCAN+rVV10": -1.1, "rev-vdW-DF2": -0.93, "optB88-vdW": -1.24, "HSE06-D3(BJ)": -1.22, "ωB97M-V": -1.19, "spread": "0.31 eV (28%)"}, "vibrations": "calculated", "desorption": {"log10_prefactor_per_second_at_250_C": 19.3, "log10_rate_constant_per_second": {"r²SCAN+rVV10": [7.5, 9.8, 11.3], "rev-vdW-DF2": [9.6, 11.5, 12.7], "optB88-vdW": [5.8, 8.4, 10.1], "HSE06-D3(BJ)": [6.0, 8.6, 10.3], "ωB97M-V": [6.4, 8.9, 10.6], "spread": [3.8, 3.1, 2.6]}}}, "fastest_reaction_by_r²SCAN+rVV10_at_250_C": {"equation": "N–H* + Rh(acac)₃ → N–Rh(acac)₂* + Hacac", "sort": "exchange of its acac with the face's N–H", "lengths_at_its_top_Å": {"N–H, parting": 1.01, "H–O, forming": 3.1, "Rh–N, forming": 2.79}, "barrier_eV": {"r²SCAN+rVV10": 1.66, "rev-vdW-DF2": 1.58, "optB88-vdW": 1.53, "HSE06-D3(BJ)": 1.7, "ωB97M-V": 1.64, "spread": "0.17 eV (10%)"}, "top_eV": {"r²SCAN+rVV10": 0.56, "rev-vdW-DF2": 0.65, "optB88-vdW": 0.29, "HSE06-D3(BJ)": 0.47, "ωB97M-V": 0.46, "spread": "0.36 eV (64%)"}, "reaction_energy_with_the_by_product_in_the_gas_eV": {"r²SCAN+rVV10": 1.22, "rev-vdW-DF2": 1.09, "optB88-vdW": 0.91, "HSE06-D3(BJ)": 0.97, "ωB97M-V": 1.15, "spread": "0.31 eV (25%)"}, "desorption_barrier_of_the_by_product_eV": {"r²SCAN+rVV10": 1.35, "rev-vdW-DF2": 1.12, "optB88-vdW": 1.31, "HSE06-D3(BJ)": 1.26, "ωB97M-V": 1.46, "spread": "0.34 eV (25%)"}, "vibrations": "calculated", "log10_prefactor_per_second_at_250_C": 12.3, "notes_on_the_results": {"doubts": ["A path with a saddle 0.23 eV lower was passed over, for its poorer product or its other stages."]}}, "log10_rate_of_the_fastest_reaction_per_site_per_second": {"r²SCAN+rVV10": [-11.2, -9.3, -8.2], "rev-vdW-DF2": [-11.7, -10.1, -9.0], "optB88-vdW": [-7.7, -6.6, -6.0], "HSE06-D3(BJ)": [-9.6, -8.4, -7.5], "ωB97M-V": [-10.4, -8.4, -7.4], "spread": [4.0, 3.5, 3.0]}}}, "co_reactant_on_the_clean_surface": {"Cu(111)": {"cell": "0.88 nm², 64 atoms before the gas, 4×4 k-points and 510 eV", "whole_molecule": {"held_by": "no bond or hydrogen bond, going by distances", "shortest_distances_Å": {"its H to the face's Cu": 2.99}, "bader_charge_of_the_bound_molecule_e": -0.01, "binding_energy_eV": {"r²SCAN+rVV10": -0.04, "rev-vdW-DF2": -0.04, "optB88-vdW": -0.06, "spread": "0.02 eV"}, "vibrations": "calculated", "desorption": {"log10_prefactor_per_second_at_250_C": 11.4, "log10_rate_constant_per_second": {"r²SCAN+rVV10": [11.9, 11.8, 11.7], "rev-vdW-DF2": [12.0, 11.9, 11.8], "optB88-vdW": [11.8, 11.7, 11.6], "spread": [0.2, 0.2, 0.2]}}}, "fastest_reaction_by_r²SCAN+rVV10_at_250_C": {"equation": "H₂ → H* + H*", "doubts": ["Some of these results are doubtful; see the notes after them."], "sort": "scission of its H–H bond", "lengths_at_its_top_Å": {"H–H, parting": 0.91}, "bader_charge_of_the_gas's_atoms_at_its_end_e": -0.6, "barrier_eV": {"r²SCAN+rVV10": 0.37, "rev-vdW-DF2": 0.57, "optB88-vdW": 0.68, "spread": "0.31 eV (84%)"}, "top_eV": {"r²SCAN+rVV10": 0.33, "rev-vdW-DF2": 0.53, "optB88-vdW": 0.62, "spread": "0.29 eV (88%)"}, "reaction_energy_eV": {"r²SCAN+rVV10": -0.73, "rev-vdW-DF2": -0.38, "optB88-vdW": -0.28, "spread": "0.45 eV (62%)"}, "vibrations": "calculated", "log10_prefactor_per_second_at_250_C": 9.6, "notes_on_the_results": {"doubts": ["By r²SCAN+rVV10 at 250 °C its H could return within a second, so its rate holds only if that H is carried off.", "Its reaction energy is that of a lower form of the product, to which no way was calculated."]}}, "log10_rate_of_the_fastest_reaction_per_site_per_second": {"r²SCAN+rVV10": [0.7, 1.4, 1.8], "rev-vdW-DF2": [-1.7, -0.6, 0.2], "optB88-vdW": [-2.8, -1.5, -0.6], "spread": [3.5, 2.9, 2.4]}}}, "comparison": {"about": "These are calculated steps on ideal slabs, and no forecast of whether or where a film grows, even where the methods agree. A rule that we built on such steps called 22 of 50 published cases of selective deposition rightly (44%), where always saying “no selectivity” gets 25. What follows comes from the same states as the rates above. The precursor's uptake is how often an empty site gains it for at least a second. Where the bound molecule stays that long, every collision is assumed to count, less any that a calculated saddle before that state turns back. Otherwise it's the collisions times the chance of its likeliest reaction that leaves its central atom there. It has a range where a product can fall back or carry that atom off, or where the whole molecule, if it ignored its neighbours, would fill most sites but leaves within a second, as the further step that uses that state up takes a second or no time. Where r²SCAN+rVV10 has a by-product leave within that second, its calculated exit is the further step, and gives no range.", "log10_of_the_precursor's_uptake_on_Cu(111)_over_that_on_Si₃N₄": {"r²SCAN+rVV10": [13.6, 10.6, 8.9], "rev-vdW-DF2": [5.6, 4.5, 3.8], "optB88-vdW": [3.6, 2.7, 2.3], "spread": [10.0, 7.9, 6.6]}, "at_250_C": "By r²SCAN+rVV10, on Cu(111) the precursor is taken up by reacting (Rh(acac)₃ → C₁₅H₂₀O₆Rh* + H*, by C–H scission), at about 10^1 s⁻¹. On Cu(111) that holds only if the H that it loses doesn't return. On Si₃N₄ the precursor is taken up by reacting (N–H* + Rh(acac)₃ → N–Rh(acac)₂* + Hacac), at about 10^-9 s⁻¹. On Si₃N₄ that reaction may have an easier way than the one that is given, so the rate may be too low. Its calculated uptake is at least tenfold faster on Cu(111) by all 3 methods. It's under 10^-4 s⁻¹ on both by rev-vdW-DF2."}, "run_times": {"about": "Measured hours of all the calculations that this pair draws on, most of which other records share. A card is a GPU.", "programs": ["dft", "dft", "PET-MAD-S 1.6.0", "dft-python", "simple-dftd3 1.7"], "r²SCAN+rVV10": {"core_hours": 2644.97}, "rev-vdW-DF2": {"core_hours": 156.09}, "optB88-vdW": {"core_hours": 184.03}, "HSE06-D3(BJ)": {"core_hours": 20.58, "card_hours": 0.01}, "ωB97M-V": {"core_hours": 117.76, "card_hours": 0.01}, "searches, and other runs": {"core_hours": 425.71, "card_hours": 0.13}}}